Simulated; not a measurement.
{"material": "amorphous Sn₀.₇Nb₀.₃O₂.₁₅ on InP", "family": "amorphous insulators on silicon, germanium and other cubic channels", "design": {"channel": "InP", "host": "Sn", "guest": "Nb", "share": 0.3, "nitrogen": 0}, "what": "one periodic stack of amorphous Sn₀.₇Nb₀.₃O₂.₁₅ and InP(001), with two interfaces", "formula": "In48Nb14Sn33O113P40", "method": "A stack is periodic, with two abrupt interfaces on InP(001), and has no native oxide, interlayer, hydrogen or fixed charge. Both of the channel's faces end in In. The insulator has just enough extra anions to take the electrons of the faces' cut bonds. The insulator was melted and quenched between the faces by the learned potential PET-MAD, with every mass set to 25 u, under restraints that keep the channel whole, its back bonds free of anions, the anions apart and the film unpolarised. Then r²SCAN relaxed it for up to about eight steps at one k-point, with the channel's inner planes held, and lined up the two sides by the potentials at their atoms. The insulator's edges are medians over 6 cells of the glass alone, which PET-MAD quenched and r²SCAN relaxed. They are from PBE0 with 1/ε∞ of exact exchange, in one snapshot of PET-MAD's zero-point and 300 K vibrations. The channel's edges are HSE06's at r²SCAN's lattice, with the valence edge raised as spin–orbit coupling raises r²SCAN's. The code is our DFT code, but for the channel's lattice and spin–orbit shift and the glass's ε∞, which are VASP's.", "check_against_measurements": {"summary": "This method failed its check, against internal photoemission from one group on 12 channels and photoemission from seven groups on silicon. Between channels, a change in the insulator's conduction edge over the channel's valence edge was 0.68 eV off (root mean square), where 0.5 was allowed and predicting no change gives 0.70. A change of insulator was 0.69 eV off for electrons, against 0.64, and 0.87 for holes, against 0.92. Without silica, both were about twice as far off as predicting no change. Against internal photoemission, the conduction edges of insulators other than silica lay 0.5 eV too low on silicon, on average, and 0.5 eV too high on germanium. Barriers for holes were 0.7 eV too high on average, and Al₂O₃'s and HfO₂'s on silicon 0.9 to 2.3 eV too high. Nine of the alloy channels weren't compared, SiGe among them. The channel's gap, which the barrier for electrons subtracts, is unchecked, as are the density, the permittivity and the bonds.", "properties": {}}, "caveats": ["The potential feels no long-range field, and it sets where the ions near the interface end up, and so the interface's dipole. Melting eight pairs again in r²SCAN moved their mean barriers by up to 0.7 eV, and the standard errors leave that out.", "A stack has a gap if r²SCAN gives it over 0.3 eV at its one k-point. The others are averaged in, and the mean is unsound if they are the majority.", "By our own rule, a cell is partly crystallised if its cations' strongest Bragg peak is over half a perfect crystal's. Glassy ones have 0.15 to 0.4 of it, and some lie between.", "The hybrid's gaps of these glasses can miss those of real films by about 2 eV either way. Silica's is 9.9 eV against a measured 8.9 (Afanas'ev and Stesmans, 2000)."], "this_stack": {"electron_barrier_ev": 0.729, "hole_barrier_ev": 2.221, "r2scan_gap_at_one_k_point_ev": 1.069}, "mean_of_all_stacks": {"electron_barrier_ev": 0.341, "hole_barrier_ev": 2.61, "percent_with_a_gap": 80.0}, "partly_crystallised": false, "strongest_bragg_peak_of_the_cations": 0.258, "mean_atom_of_the_channel_faces": {"bonds_to_insulator_anions": 2.562, "bonds_to_insulator_cations": 0.0, "bonds_along_the_face": 0.0, "share_with_under_four_bonds": 0.0}, "largest_force_left_ev_angstrom": 0.077, "quench_ps": 13.8, "structure_from_learned_potential": {"lattice_angstrom": [[11.81, 0.0, 0.0], [0.0, 11.81, 0.0], [0.0, 0.0, 36.112]], "sites_fractional": [["In", 0.0147, 0.0165, 0.4035], ["In", 0.2627, 0.2432, 0.3947], ["In", 0.0049, 0.4715, 0.4116], ["In", 0.2808, 0.7855, 0.4117], ["In", 0.5297, 0.987, 0.4208], ["In", 0.7367, 0.2547, 0.4045], ["In", 0.4991, 0.5064, 0.4027], ["In", 0.7455, 0.7307, 0.406], ["P", 0.126, 0.3742, 0.3642], ["P", 0.3936, 0.1029, 0.3682], ["P", 0.1318, 0.8763, 0.3684], ["P", 0.3696, 0.6389, 0.3679], ["P", 0.618, 0.3779, 0.3635], ["P", 0.8703, 0.1265, 0.3676], ["P", 0.6284, 0.8724, 0.3697], ["P", 0.8917, 0.6182, 0.37], ["In", 0.9963, 0.2486, 0.3259], ["In", 0.2541, 0.0019, 0.3264], ["In", 0.0019, 0.7503, 0.328], ["In", 0.2517, 0.5068, 0.3267], ["In", 0.4959, 0.2442, 0.3266], ["In", 0.7478, 0.9973, 0.3273], ["In", 0.502, 0.7536, 0.327], ["In", 0.7563, 0.503, 0.3281], ["P", 0.125, 0.125, 0.2862], ["P", 0.375, 0.375, 0.2862], ["P", 0.125, 0.625, 0.2862], ["P", 0.375, 0.875, 0.2862], ["P", 0.625, 0.125, 0.2862], ["P", 0.875, 0.375, 0.2862], ["P", 0.625, 0.625, 0.2862], ["P", 0.875, 0.875, 0.2862], ["In", 0.0, 0.0, 0.2453], ["In", 0.25, 0.25, 0.2453], ["In", 0.0, 0.5, 0.2453], ["In", 0.25, 0.75, 0.2453], ["In", 0.5, 0.0, 0.2453], ["In", 0.75, 0.25, 0.2453], ["In", 0.5, 0.5, 0.2453], ["In", 0.75, 0.75, 0.2453], ["P", 0.125, 0.375, 0.2044], ["P", 0.375, 0.125, 0.2044], ["P", 0.125, 0.875, 0.2044], ["P", 0.375, 0.625, 0.2044], ["P", 0.625, 0.375, 0.2044], ["P", 0.875, 0.125, 0.2044], ["P", 0.625, 0.875, 0.2044], ["P", 0.875, 0.625, 0.2044], ["In", 0.0, 0.25, 0.1635], ["In", 0.25, 0.0, 0.1635], ["In", 0.0, 0.75, 0.1635], ["In", 0.25, 0.5, 0.1635], ["In", 0.5, 0.25, 0.1635], ["In", 0.75, 0.0, 0.1635], ["In", 0.5, 0.75, 0.1635], ["In", 0.75, 0.5, 0.1635], ["P", 0.125, 0.125, 0.1226], ["P", 0.375, 0.375, 0.1226], ["P", 0.125, 0.625, 0.1226], ["P", 0.375, 0.875, 0.1226], ["P", 0.625, 0.125, 0.1226], ["P", 0.875, 0.375, 0.1226], ["P", 0.625, 0.625, 0.1226], ["P", 0.875, 0.875, 0.1226], ["In", 0.9965, 0.002, 0.0806], ["In", 0.2563, 0.2446, 0.0832], ["In", 0.9941, 0.5095, 0.0806], ["In", 0.2492, 0.7545, 0.08], ["In", 0.5068, 0.9928, 0.0795], ["In", 0.7543, 0.2459, 0.0811], ["In", 0.5013, 0.5021, 0.0829], ["In", 0.7558, 0.746, 0.0796], ["P", 0.1288, 0.3713, 0.0465], ["P", 0.3793, 0.1242, 0.0396], ["P", 0.1302, 0.889, 0.0373], ["P", 0.384, 0.6282, 0.0403], ["P", 0.6232, 0.374, 0.0437], ["P", 0.8647, 0.1135, 0.0375], ["P", 0.6201, 0.8587, 0.0363], ["P", 0.8804, 0.632, 0.0378], ["In", 0.0015, 0.2479, 0.0064], ["In", 0.2305, 0.0377, 0.9969], ["In", 0.0001, 0.7767, 0.9938], ["In", 0.2663, 0.4828, 0.0073], ["In", 0.4986, 0.2539, 0.9999], ["In", 0.7476, 0.9604, 0.9907], ["In", 0.5176, 0.7063, 0.9885], ["In", 0.7257, 0.4397, 0.9859], ["Sn", 0.6176, 0.6366, 0.8416], ["O", 0.3739, 0.359, 0.8349], ["O", 0.6162, 0.9708, 0.4752], ["Nb", 0.3272, 0.3935, 0.5628], ["Sn", 0.7251, 0.7304, 0.7028], ["Sn", 0.4867, 0.05, 0.662], ["O", 0.5548, 0.2182, 0.5144], ["Sn", 0.0336, 0.7647, 0.8894], ["O", 0.8084, 0.9915, 0.617], ["O", 0.7576, 0.3562, 0.7479], ["O", 0.6835, 0.0059, 0.8246], ["Sn", 0.5305, 0.3622, 0.8149], ["O", 0.0187, 0.001, 0.464], ["Nb", 0.6016, 0.598, 0.4827], ["O", 0.6806, 0.7318, 0.4862], ["O", 0.5556, 0.9261, 0.6284], ["O", 0.0366, 0.9318, 0.8966], ["O", 0.4435, 0.7744, 0.5924], ["Sn", 0.4495, 0.5974, 0.747], ["O", 0.1453, 0.5168, 0.5247], ["O", 0.2749, 0.721, 0.5243], ["O", 0.5334, 0.5803, 0.5289], ["O", 0.0004, 0.4335, 0.4697], ["Nb", 0.7085, 0.2431, 0.7153], ["Sn", 0.2227, 0.7512, 0.7616], ["O", 0.576, 0.3155, 0.7033], ["O", 0.2677, 0.3642, 0.6729], ["Nb", 0.9315, 0.8641, 0.478], ["O", 0.5584, 0.1908, 0.8797], ["O", 0.1993, 0.2568, 0.8053], ["O", 0.6542, 0.4516, 0.8424], ["Sn", 0.0772, 0.3639, 0.5186], ["O", 0.5811, 0.2123, 0.8025], ["Nb", 0.7719, 0.4328, 0.882], ["O", 0.0758, 0.5607, 0.6812], ["O", 0.4828, 0.9222, 0.6974], ["O", 0.3036, 0.2902, 0.9059], ["O", 0.7306, 0.1042, 0.7447], ["O", 0.6982, 0.217, 0.5879], ["O", 0.5634, 0.9948, 0.554], ["O", 0.2126, 0.1089, 0.8831], ["O", 0.259, 0.5125, 0.8931], ["Sn", 0.7284, 0.5215, 0.7562], ["Sn", 0.4141, 0.6718, 0.5525], ["O", 0.3928, 0.8929, 0.4416], ["O", 0.0591, 0.7051, 0.7572], ["O", 0.1128, 0.2848, 0.8669], ["O", 0.6444, 0.7972, 0.8527], ["O", 0.9137, 0.9208, 0.969], ["Sn", 0.3105, 0.437, 0.4645], ["Sn", 0.6377, 0.8701, 0.521], ["O", 0.7817, 0.1051, 0.5222], ["O", 0.4616, 0.8262, 0.951], ["O", 0.3579, 0.5834, 0.9532], ["Sn", 0.3302, 0.877, 0.4969], ["Nb", 0.254, 0.3947, 0.7854], ["O", 0.7632, 0.2853, 0.8957], ["O", 0.6335, 0.2934, 0.9637], ["Sn", 0.1341, 0.2159, 0.9194], ["O", 0.6109, 0.6301, 0.7278], ["O", 0.8021, 0.5649, 0.7038], ["O", 0.1667, 0.4989, 0.8273], ["O", 0.0675, 0.3801, 0.9275], ["O", 0.4226, 0.7556, 0.7651], ["O", 0.3443, 0.5409, 0.58], ["Sn", 0.2909, 0.6199, 0.8416], ["Sn", 0.7915, 0.872, 0.8508], ["O", 0.1831, 0.3234, 0.5603], ["Sn", 0.0825, 0.4471, 0.8728], ["O", 0.2256, 0.7484, 0.8147], ["O", 0.2796, 0.656, 0.7199], ["O", 0.4562, 0.1044, 0.6074], ["O", 0.876, 0.755, 0.7283], ["O", 0.0017, 0.7292, 0.4938], ["O", 0.366, 0.3679, 0.4184], ["O", 0.8124, 0.4852, 0.9323], ["O", 0.82, 0.8942, 0.5087], ["O", 0.7297, 0.6453, 0.7978], ["O", 0.2487, 0.0369, 0.4863], ["Sn", 0.4154, 0.915, 0.7451], ["Nb", 0.9185, 0.0047, 0.9209], ["Sn", 0.8381, 0.389, 0.4756], ["O", 0.2504, 0.9109, 0.748], ["Sn", 0.1524, 0.6527, 0.4927], ["O", 0.8185, 0.2478, 0.6785], ["O", 0.8409, 0.4044, 0.419], ["O", 0.5294, 0.0855, 0.9538], ["O", 0.1978, 0.5559, 0.4482], ["Nb", 0.4427, 0.9686, 0.9307], ["O", 0.3253, 0.942, 0.5482], ["O", 0.3729, 0.1151, 0.8281], ["O", 0.6492, 0.6005, 0.9683], ["O", 0.3374, 0.5462, 0.7878], ["O", 0.1969, 0.2956, 0.4761], ["O", 0.0366, 0.588, 0.903], ["O", 0.8174, 0.8797, 0.7931], ["O", 0.9157, 0.2025, 0.6042], ["Sn", 0.9667, 0.6037, 0.7186], ["Sn", 0.7797, 0.1471, 0.6346], ["O", 0.2977, 0.0045, 0.9456], ["O", 0.7616, 0.0669, 0.9448], ["O", 0.3315, 0.955, 0.6329], ["O", 0.9784, 0.1463, 0.9255], ["O", 0.1306, 0.1465, 0.4227], ["O", 0.9025, 0.556, 0.7691], ["O", 0.6088, 0.1443, 0.4295], ["O", 0.8286, 0.0108, 0.8779], ["Sn", 0.5369, 0.0821, 0.8381], ["O", 0.8972, 0.3571, 0.5295], ["Nb", 0.7602, 0.683, 0.9339], ["O", 0.707, 0.4824, 0.4868], ["O", 0.4531, 0.5397, 0.4584], ["O", 0.4437, 0.305, 0.5784], ["Sn", 0.9787, 0.5008, 0.9544], ["O", 0.6995, 0.8123, 0.9513], ["O", 0.5627, 0.4861, 0.777], ["O", 0.5264, 0.9887, 0.7791], ["O", 0.4567, 0.6138, 0.8513], ["O", 0.9053, 0.3913, 0.9896], ["O", 0.1649, 0.4371, 0.7458], ["O", 0.3775, 0.3698, 0.9758], ["O", 0.8674, 0.8377, 0.4324], ["O", 0.2071, 0.7236, 0.8829], ["O", 0.9093, 0.4454, 0.8596], ["O", 0.8585, 0.7847, 0.9002], ["Nb", 0.6898, 0.9736, 0.7704], ["O", 0.3734, 0.3302, 0.7582], ["Sn", 0.2127, 0.6434, 0.9325], ["Sn", 0.9026, 0.7262, 0.7855], ["O", 0.6258, 0.6188, 0.4257], ["Sn", 0.6539, 0.1795, 0.9237], ["O", 0.8994, 0.6582, 0.96], ["O", 0.7809, 0.2376, 0.4616], ["O", 0.478, 0.7952, 0.5116], ["Sn", 0.5475, 0.1679, 0.5667], ["Nb", 0.1375, 0.1355, 0.4763], ["O", 0.4785, 0.9731, 0.881], ["O", 0.3989, 0.1526, 0.6938], ["Sn", 0.4045, 0.3153, 0.7026], ["Sn", 0.2274, 0.5065, 0.6983], ["O", 0.645, 0.1224, 0.669], ["O", 0.4094, 0.4924, 0.7058], ["Sn", 0.701, 0.8661, 0.6135], ["O", 0.5141, 0.4276, 0.9076], ["O", 0.9464, 0.7707, 0.8375], ["O", 0.2043, 0.7966, 0.4634], ["O", 0.3681, 0.4043, 0.5139], ["O", 0.6769, 0.8688, 0.7333], ["O", 0.037, 0.1898, 0.5131], ["O", 0.1314, 0.5567, 0.9748], ["O", 0.1027, 0.7683, 0.945], ["Nb", 0.4131, 0.934, 0.5925], ["Sn", 0.8489, 0.2113, 0.5558], ["O", 0.7081, 0.6024, 0.8884], ["Nb", 0.3783, 0.4252, 0.9243], ["O", 0.6939, 0.7907, 0.5656], ["Sn", 0.6619, 0.1335, 0.484], ["Nb", 0.2761, 0.2149, 0.8506], ["O", 0.1431, 0.181, 0.9749], ["O", 0.7395, 0.7515, 0.6504]]}, "structure_after_r2scan": {"lattice_angstrom": [[11.81, 0.0, 0.0], [0.0, 11.81, 0.0], [0.0, 0.0, 36.112]], "sites_fractional": [["In", 0.0075, 0.0116, 0.403], ["In", 0.254, 0.2427, 0.3966], ["In", 0.0078, 0.4836, 0.4143], ["In", 0.2782, 0.7886, 0.4102], ["In", 0.5227, 0.9905, 0.4208], ["In", 0.7388, 0.2584, 0.4063], ["In", 0.4813, 0.5019, 0.4044], ["In", 0.7339, 0.7226, 0.406], ["P", 0.1189, 0.3742, 0.3658], ["P", 0.3887, 0.1053, 0.3698], ["P", 0.1275, 0.8754, 0.3679], ["P", 0.3645, 0.6391, 0.3675], ["P", 0.6133, 0.3785, 0.3661], ["P", 0.8653, 0.1263, 0.3683], ["P", 0.623, 0.8711, 0.3708], ["P", 0.8871, 0.6176, 0.3708], ["In", 0.9945, 0.2468, 0.3262], ["In", 0.2529, 0.0018, 0.3266], ["In", 0.9981, 0.7474, 0.3276], ["In", 0.2474, 0.5026, 0.3269], ["In", 0.4958, 0.2437, 0.3272], ["In", 0.7449, 0.9949, 0.3275], ["In", 0.5002, 0.7516, 0.3269], ["In", 0.7527, 0.5, 0.3285], ["P", 0.125, 0.125, 0.2862], ["P", 0.375, 0.375, 0.2862], ["P", 0.125, 0.625, 0.2862], ["P", 0.375, 0.875, 0.2862], ["P", 0.625, 0.125, 0.2862], ["P", 0.875, 0.375, 0.2862], ["P", 0.625, 0.625, 0.2862], ["P", 0.875, 0.875, 0.2862], ["In", 0.0, 0.0, 0.2453], ["In", 0.25, 0.25, 0.2453], ["In", 0.0, 0.5, 0.2453], ["In", 0.25, 0.75, 0.2453], ["In", 0.5, 0.0, 0.2453], ["In", 0.75, 0.25, 0.2453], ["In", 0.5, 0.5, 0.2453], ["In", 0.75, 0.75, 0.2453], ["P", 0.125, 0.375, 0.2044], ["P", 0.375, 0.125, 0.2044], ["P", 0.125, 0.875, 0.2044], ["P", 0.375, 0.625, 0.2044], ["P", 0.625, 0.375, 0.2044], ["P", 0.875, 0.125, 0.2044], ["P", 0.625, 0.875, 0.2044], ["P", 0.875, 0.625, 0.2044], ["In", 0.0, 0.25, 0.1635], ["In", 0.25, 0.0, 0.1635], ["In", 0.0, 0.75, 0.1635], ["In", 0.25, 0.5, 0.1635], ["In", 0.5, 0.25, 0.1635], ["In", 0.75, 0.0, 0.1635], ["In", 0.5, 0.75, 0.1635], ["In", 0.75, 0.5, 0.1635], ["P", 0.125, 0.125, 0.1226], ["P", 0.375, 0.375, 0.1226], ["P", 0.125, 0.625, 0.1226], ["P", 0.375, 0.875, 0.1226], ["P", 0.625, 0.125, 0.1226], ["P", 0.875, 0.375, 0.1226], ["P", 0.625, 0.625, 0.1226], ["P", 0.875, 0.875, 0.1226], ["In", 0.0022, 0.9952, 0.0811], ["In", 0.2547, 0.2451, 0.0832], ["In", 0.9939, 0.5092, 0.0808], ["In", 0.2499, 0.7531, 0.0791], ["In", 0.5051, 0.9926, 0.0803], ["In", 0.7516, 0.2477, 0.0822], ["In", 0.496, 0.5074, 0.0825], ["In", 0.7569, 0.7444, 0.0803], ["P", 0.1278, 0.3723, 0.046], ["P", 0.3713, 0.1165, 0.0403], ["P", 0.1228, 0.8769, 0.0354], ["P", 0.3835, 0.6306, 0.0381], ["P", 0.6183, 0.3733, 0.0454], ["P", 0.8677, 0.1139, 0.0411], ["P", 0.6217, 0.86, 0.0375], ["P", 0.8717, 0.6228, 0.038], ["In", 0.9992, 0.2465, 0.0081], ["In", 0.2237, 0.0287, 0.9972], ["In", 0.9848, 0.7575, 0.993], ["In", 0.2585, 0.4872, 0.0053], ["In", 0.4838, 0.2588, 0.0052], ["In", 0.7526, 0.9761, 0.9983], ["In", 0.5314, 0.7147, 0.9892], ["In", 0.7095, 0.4167, 0.9841], ["Sn", 0.5949, 0.6088, 0.8399], ["O", 0.3515, 0.3387, 0.8362], ["O", 0.6077, 0.9712, 0.476], ["Nb", 0.324, 0.3891, 0.5576], ["Sn", 0.7009, 0.7109, 0.7019], ["Sn", 0.4721, 0.0364, 0.6615], ["O", 0.5525, 0.2141, 0.5151], ["Sn", 0.0091, 0.7445, 0.8872], ["O", 0.799, 0.9739, 0.621], ["O", 0.7375, 0.3351, 0.7467], ["O", 0.6612, 0.9825, 0.8248], ["Sn", 0.5001, 0.337, 0.8093], ["O", 0.0017, 0.9984, 0.4651], ["Nb", 0.5863, 0.5945, 0.4826], ["O", 0.6612, 0.7298, 0.4864], ["O", 0.5441, 0.9171, 0.6271], ["O", 0.0051, 0.9119, 0.8927], ["O", 0.4191, 0.7729, 0.592], ["Sn", 0.4269, 0.5762, 0.7461], ["O", 0.1817, 0.5028, 0.5117], ["O", 0.2559, 0.7249, 0.5235], ["O", 0.5178, 0.5812, 0.5292], ["O", 0.9894, 0.4547, 0.4758], ["Nb", 0.6912, 0.2204, 0.7131], ["Sn", 0.2005, 0.7338, 0.7594], ["O", 0.5563, 0.2947, 0.7044], ["O", 0.247, 0.3309, 0.6768], ["Nb", 0.9195, 0.8579, 0.4794], ["O", 0.5292, 0.1593, 0.8849], ["O", 0.1789, 0.2347, 0.8054], ["O", 0.6264, 0.4266, 0.8404], ["Sn", 0.0691, 0.3617, 0.5174], ["O", 0.5651, 0.1886, 0.8065], ["Nb", 0.7476, 0.4082, 0.8797], ["O", 0.0537, 0.5339, 0.682], ["O", 0.4734, 0.9031, 0.6957], ["O", 0.2832, 0.2685, 0.9065], ["O", 0.7064, 0.0853, 0.744], ["O", 0.6961, 0.2077, 0.5868], ["O", 0.5471, 0.9916, 0.5542], ["O", 0.1938, 0.0871, 0.8838], ["O", 0.237, 0.4922, 0.8912], ["Sn", 0.7074, 0.4992, 0.7541], ["Sn", 0.3965, 0.6739, 0.5507], ["O", 0.3844, 0.8975, 0.4424], ["O", 0.036, 0.6899, 0.7558], ["O", 0.0939, 0.2636, 0.867], ["O", 0.6245, 0.7687, 0.8507], ["O", 0.8967, 0.9039, 0.9693], ["Sn", 0.2888, 0.4442, 0.4665], ["Sn", 0.6237, 0.8678, 0.5206], ["O", 0.7762, 0.0944, 0.5223], ["O", 0.429, 0.7991, 0.9512], ["O", 0.3254, 0.5599, 0.9521], ["Sn", 0.3164, 0.8806, 0.4961], ["Nb", 0.2308, 0.3731, 0.7877], ["O", 0.7336, 0.2638, 0.8951], ["O", 0.6122, 0.2691, 0.9654], ["Sn", 0.1179, 0.1976, 0.9199], ["O", 0.5872, 0.6093, 0.7258], ["O", 0.7805, 0.5456, 0.7023], ["O", 0.1446, 0.4758, 0.826], ["O", 0.049, 0.3622, 0.9276], ["O", 0.4001, 0.7359, 0.7621], ["O", 0.3325, 0.5363, 0.5756], ["Sn", 0.2699, 0.6002, 0.8404], ["Sn", 0.7661, 0.8515, 0.8513], ["O", 0.172, 0.331, 0.5597], ["Sn", 0.0599, 0.4244, 0.8721], ["O", 0.2041, 0.726, 0.8124], ["O", 0.2548, 0.6286, 0.7199], ["O", 0.4509, 0.1031, 0.6076], ["O", 0.8517, 0.7361, 0.7275], ["O", 0.9944, 0.7243, 0.496], ["O", 0.3509, 0.37, 0.4219], ["O", 0.7938, 0.4612, 0.9303], ["O", 0.8083, 0.8833, 0.5107], ["O", 0.709, 0.6206, 0.7961], ["O", 0.2339, 0.0388, 0.487], ["Sn", 0.3979, 0.8961, 0.7421], ["Nb", 0.8974, 0.9859, 0.9216], ["Sn", 0.8301, 0.397, 0.4776], ["O", 0.2329, 0.8923, 0.7452], ["Sn", 0.1441, 0.6559, 0.488], ["O", 0.8058, 0.2295, 0.6777], ["O", 0.8447, 0.4073, 0.4219], ["O", 0.5351, 0.0324, 0.953], ["O", 0.1736, 0.5614, 0.4411], ["Nb", 0.4283, 0.9405, 0.9295], ["O", 0.3089, 0.944, 0.5479], ["O", 0.3545, 0.0945, 0.8291], ["O", 0.6367, 0.5769, 0.9696], ["O", 0.3207, 0.5232, 0.7886], ["O", 0.1709, 0.2911, 0.4757], ["O", 0.0159, 0.5675, 0.9016], ["O", 0.7957, 0.8594, 0.7938], ["O", 0.9122, 0.1798, 0.603], ["Sn", 0.944, 0.5869, 0.7177], ["Sn", 0.7707, 0.1344, 0.6324], ["O", 0.2922, 0.9999, 0.9462], ["O", 0.7615, 0.0699, 0.9501], ["O", 0.3275, 0.9588, 0.6331], ["O", 0.9658, 0.1241, 0.9236], ["O", 0.1196, 0.1417, 0.4235], ["O", 0.8828, 0.5354, 0.7676], ["O", 0.6104, 0.1439, 0.43], ["O", 0.7832, 0.9839, 0.8844], ["Sn", 0.5166, 0.0583, 0.841], ["O", 0.8921, 0.3563, 0.5316], ["Nb", 0.7387, 0.6564, 0.9322], ["O", 0.6938, 0.4808, 0.4898], ["O", 0.4285, 0.5517, 0.46], ["O", 0.4353, 0.3038, 0.5783], ["Sn", 0.9582, 0.4838, 0.9534], ["O", 0.6663, 0.7801, 0.9492], ["O", 0.5421, 0.4676, 0.7754], ["O", 0.5045, 0.9656, 0.7785], ["O", 0.4335, 0.6045, 0.8518], ["O", 0.8896, 0.3778, 0.9904], ["O", 0.1492, 0.4077, 0.7461], ["O", 0.3624, 0.3589, 0.9764], ["O", 0.8545, 0.8264, 0.4351], ["O", 0.1825, 0.704, 0.8803], ["O", 0.8882, 0.4199, 0.8587], ["O", 0.8347, 0.7596, 0.8989], ["Nb", 0.6666, 0.9541, 0.7703], ["O", 0.3667, 0.3088, 0.763], ["Sn", 0.1859, 0.6234, 0.9298], ["Sn", 0.8771, 0.7059, 0.7848], ["O", 0.6144, 0.6089, 0.4267], ["Sn", 0.6355, 0.1527, 0.9259], ["O", 0.8779, 0.6382, 0.9588], ["O", 0.778, 0.2429, 0.4647], ["O", 0.4612, 0.7984, 0.5122], ["Sn", 0.542, 0.1675, 0.5671], ["Nb", 0.1165, 0.1289, 0.4766], ["O", 0.4591, 0.9394, 0.8789], ["O", 0.3884, 0.1262, 0.6991], ["Sn", 0.3862, 0.2904, 0.7066], ["Sn", 0.2055, 0.4783, 0.6984], ["O", 0.631, 0.1115, 0.6673], ["O", 0.3869, 0.4673, 0.7064], ["Sn", 0.6885, 0.8539, 0.6136], ["O", 0.4938, 0.4097, 0.9081], ["O", 0.9247, 0.7443, 0.8363], ["O", 0.1943, 0.8009, 0.4614], ["O", 0.3694, 0.3756, 0.5092], ["O", 0.6571, 0.8459, 0.7342], ["O", 0.0196, 0.1838, 0.5165], ["O", 0.1062, 0.5461, 0.9745], ["O", 0.0799, 0.7524, 0.9421], ["Nb", 0.4029, 0.935, 0.5905], ["Sn", 0.8588, 0.1985, 0.5531], ["O", 0.685, 0.5739, 0.8868], ["Nb", 0.3568, 0.4059, 0.9241], ["O", 0.6749, 0.7844, 0.5653], ["Sn", 0.6596, 0.1327, 0.4839], ["Nb", 0.2568, 0.1922, 0.8517], ["O", 0.1298, 0.1687, 0.9752], ["O", 0.7195, 0.7351, 0.6499]]}, "definitions": "The barrier for holes is the channel's valence edge less the insulator's, and that for electrons is the insulator's conduction edge less the channel's. By our own rule, the glass's valence edge passes over one filled level for every 20 anions, which in oxides usually puts it 0.2 to 0.7 eV under the highest, and with nitrogen can put it further. Its conduction edge passes over up to as many empty levels that are spread over fewer than ten atoms.", "run_times": ["r²SCAN and HSE06 on the channel's crystal in our DFT code (8 atoms): 28 s on 16 vCPUs (AMD EPYC).", "melt, quench and vibrations of the glass with PET-MAD, 6 runs (104 atoms): 2,108 to 2,240 s each on 4 vCPUs (AMD EPYC).", "r²SCAN relaxation of the glass in our DFT code, 6 runs (104 atoms): 143 to 1,644 s each on 16 vCPUs (AMD EPYC, Intel Xeon).", "levels of the glass in our DFT code, once with HSE06 and twice with dielectric-dependent PBE0, 6 runs (104 atoms): 312 to 938 s each on 16 vCPUs (AMD EPYC, Intel Xeon).", "melt and quench of the insulator on the channel with PET-MAD, 10 runs (248 atoms): 744 to 1,378 s each on 16 vCPUs (AMD EPYC, Intel Xeon).", "r²SCAN relaxation of the stack in our DFT code, 10 runs (248 atoms): 224 to 443 s each on 16 vCPUs (AMD EPYC, Intel Xeon)."]}